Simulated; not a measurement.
{"formula": "AlS", "space_group": "Imm2", "property": "effective masses", "method": {"name": "r²SCAN without spin–orbit coupling or phonons, as the bare bands' conductivity masses, averaged over each edge's carriers at 300 K", "program": "The DFT code and BoltzTraP2 26.3.1", "known_error": "In our tests against HSE06 with spin–orbit coupling, r²SCAN's mean masses were 8% off for the electrons of 12 semiconductors and 13% off for the holes of nine, which were mostly too light."}, "notes": ["A carrier's mass is the harmonic mean over directions.", "The distance to the next band is the least at one k-point, among the states within 0.1 eV of the edge.", "Coordinates of k are in the reciprocal axes of the conventional cell.", "The remaining notes are on the crystal's structure and ground state.", "The gap in r²SCAN is typically 20 to 30% too narrow, by our tests."], "caution": "The crystal's structure or ground state is in some doubt; see the notes after the results.", "values": {"electron_mass_mₑ": 0.51, "electron_masses_by_direction_mₑ": {"along b": 0.44, "along a": 0.47, "along c": 0.71}, "electron_density_of_states_mass_mₑ": 0.82, "effective_density_of_conduction_states_at_300_K_per_cm3": 1.9e+19, "conduction_bottom_at": "near k = (0.39, 0, 0)", "distance_to_the_next_conduction_band_eV": 2.38, "hole_mass_mₑ": 1.1, "hole_masses_by_direction_mₑ": {"along c": 0.76, "along b": 0.85, "along a": 3.8}, "hole_density_of_states_mass_mₑ": 3.2, "effective_density_of_valence_states_at_300_K_per_cm3": 1.4e+20, "valence_top_at": "near k = (0.12, 0.79, 0)", "distance_to_the_next_valence_band_eV": 1.23}, "structure": {"cell": {"a": 3.609, "b": 8.693, "c": 5.971}, "sites": [["Al", "4d", 0, 0.1493, 0], ["S", "4d", 0, 0.2081, 0.3846]], "relaxed_in": "r²SCAN", "starting_structure": "a calculated one from the Alexandria database"}, "ground_state": {"method": "r²SCAN", "program": "dft", "energy_above_hull_meV_per_atom": 74, "magnetic_order": "none"}, "notes_on_the_results": {"notes": ["The remaining notes are on the crystal's structure and ground state.", "Another structure of this formula, one built by analogy with a form of GaS, in space group P6_3/mmc, lies 56 meV per atom below the crystal."]}, "run_times": {"this_property": ["r²SCAN single point with band energies, 6 runs (4 atoms, 128 k-points): from 6 s (bands at 2 k-points) to 24 s (bands at 273 k-points) on 4 vCPUs (Intel Xeon), summing to 93 s.", "BoltzTraP2, band interpolation and Boltzmann transport (4 atoms, 2 bands, 580 irreducible k-points): 6 s on 4 vCPUs (AMD EPYC).", "Together these used 6.6 vCPU-minutes."]}}